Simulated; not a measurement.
{"material": "amorphous Si₇₁H₂₉ at 2.056 g/cm³", "family": "covalent amorphous films", "design": {"base": "Si", "second": "H", "second_percent": 29, "third": null, "third_percent": 0, "fourth": null, "fourth_percent": 0, "packing": 94}, "nominal_atomic_percent": {"H": 29.0, "Si": 71.0}, "method": "Learned potentials (NEPs) cooled 6 melts of about 124 atoms (starting temperature 2100 to 2200 K) at 4.5 to 78 K/ps, at the design's density. Of several coolings of each, the amorphous one of lowest energy was annealed by the learned potential PET-MAD. The amorphous ones were 6 from NEP89. r²SCAN+rVV10 then relaxed each glass's atoms at 0 K. Springs hindered gas molecules from forming while it was hot, and where there is Si they also hinder any O from bonding to C or H. The density is an input. So fast a quench leaves far more dangling bonds than a real film has, and the composition may really crystallise or unmix. VASP then calculated the cells in r²SCAN+rVV10 at one k-point, without spin. A cell counts as relaxed if no force is over 0.15 eV/Å. A learned potential proposes how the ions follow a strain or a field, and directions in which it slides are pinned. That can leave one cell's modulus a fifth too high. The moduli are Voigt's averages, an upper bound. Neighbours are counted within 0.4 Å of the sum of their covalent radii but not across four-membered rings, and their means are over the atoms other than hydrogen. The mean bond length averages each kind of bond's median, and leaves out bonds to hydrogen. The formation energy is from the elements' crystals and molecules, whose runs had their own cutoff and k-meshes, with no correction. The electrons' responses are plain r²SCAN's. The spectrum is of independent electrons on a finer mesh, with the empty bands raised by HSE06's shift. The index is at 633 nm, from ε∞ in a finite field, with that spectrum's dispersion. A defect's absorption can pull a cell's index below √ε∞.", "check_against_measurements": {"summary": "Against measurements on deposited films, at their measured densities, this method's mean error, and its root-mean-square error in a change, were: Young's modulus 15% high and 31% (9 cases, and 4 with no value); index 31% high and 76% (10 cases, and 7 with no value); dielectric constant κ 4% low and 23% (13 cases, and 1 with no value). Over amorphous materials of all sorts, they were 1% high and 2% for 50 bond lengths, and 1% high and 13% for 53 coordination numbers. The index did no better than predicting no change. No formation energy or thermal conductivity was compared.", "properties": {"Young's modulus": {"bar": "missed, with an error in a change of 31%, against a bar of 22% and 143% for predicting no change", "least_change_taken_as_resolved": "37%"}, "dielectric constant κ": {"bar": "missed, with an error in a change of 23%, against a bar of 15% and 40% for predicting no change", "least_change_taken_as_resolved": "27%"}, "mean bond length": {"bar": "missed, with an error in a change of 2.7% among films, against a bar of 2% and 22% for predicting no change", "least_change_taken_as_resolved": "4%"}, "mean coordination number": {"bar": "missed, with an error in a change of 13% (15% among films), against a bar of 10% and 69% for predicting no change", "least_change_taken_as_resolved": "17%"}}, "failed": {"refractive index": "an error in a change of 76%, against a bar of 3.5% and 18% for predicting no change"}}, "density_g_per_cm3": {"mean": 2.056, "standard_error": 0.0, "cells": 6}, "youngs_modulus_gpa": {"mean": 76.818, "standard_error": 1.534, "cells": 6}, "refractive_index": {"mean": 3.535, "standard_error": 0.007, "cells": 2}, "static_dielectric_constant": {"mean": 11.501, "standard_error": 0.405, "cells": 2}, "mean_coordination": {"mean": 4.009, "standard_error": 0.009, "cells": 6}, "mean_bond_length_angstrom": {"mean": 2.336, "standard_error": 0.004, "cells": 6}, "formation_energy_ev_per_atom": {"mean": 0.204, "standard_error": 0.005, "cells": 6}, "pressure_gpa": {"mean": 2.227, "standard_error": 0.371, "cells": 6}, "reuss_lower_bound_on_youngs_modulus_gpa": 74.093, "neighbours": {"H": {"Si": {"number": 1.032, "median_distance_angstrom": 1.492}}, "Si": {"H": {"number": 0.422, "median_distance_angstrom": 1.492}, "Si": {"number": 3.588, "median_distance_angstrom": 2.336}}}, "notes_on_the_results": {"remarks": ["Cell 2 gave no response to a field. Its gap in r²SCAN is under 0.25 eV, which is too narrow for a finite field.", "Cell 3 gave no response to a field. Its gap in r²SCAN is under 0.25 eV, which is too narrow for a finite field.", "HSE06's highest filled and lowest empty levels at Γ, which may be a defect's, lie 0.87, 0.15, 0.25, 0.83 eV apart in the cells. It puts the six levels on each side of the gap 0.36 eV further apart, on average, than r²SCAN does.", "The cells' own indices are 3.528, 3.543.", "These cells' mean spectrum absorbs at the index's wavelength (α is about 60,000 cm⁻¹), so that figure is the real part."]}, "run_times": ["melt and quenches on learned NEPs in LAMMPS, and an anneal on PET-MAD-S 1.6, 6 runs (124 to 125 atoms): 4,542 to 4,705 s each on 4 vCPUs (AMD EPYC).", "r²SCAN+rVV10 relaxation in VASP, 6 runs (124 to 125 atoms): 223 to 797 s each on 16 vCPUs (AMD EPYC, Intel Xeon).", "r²SCAN response to a field in VASP, 2 runs (124 to 125 atoms): 682 to 684 s each on 16 vCPUs (Intel Xeon).", "r²SCAN+rVV10 force constants in VASP, 2 runs (124 to 125 atoms): 306 to 442 s each on 16 vCPUs (AMD EPYC, Intel Xeon).", "r²SCAN+rVV10 elastic constants in VASP, 6 runs (124 to 125 atoms): 643 to 1,223 s each on 16 vCPUs (AMD EPYC).", "HSE06 levels in VASP, 4 runs (124 to 125 atoms): 54 to 382 s each on 16 vCPUs (AMD EPYC, Intel Xeon).", "r²SCAN optical spectrum in VASP, 4 runs (124 to 125 atoms): 238 to 721 s each on 16 vCPUs (AMD EPYC, Intel Xeon).", "r²SCAN response to a field in VASP, with no result, 2 runs: 54 to 68 s each on 16 vCPUs (AMD EPYC)."]}